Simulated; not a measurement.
{"material": "amorphous C₇₅H₂₅ at 1.807 g/cm³", "nominal_atomic_percent": {"C": 75.0, "H": 25.0}, "how_its_cells_were_made": "Learned potentials (NEPs) cooled 6 melts of about 120 atoms (starting temperature 4000 K) at 35 to 140 K/ps, at the stated density. Of several coolings of each, the amorphous one of lowest energy was annealed by the learned potential PET-MAD. The amorphous ones were 6 from NEP89. VASP, in r²SCAN+rVV10 without spin, then relaxed each glass's atoms at 0 K. Springs hindered gas molecules from forming while it was hot. The density is an input. So fast a quench leaves far more dangling bonds than a real film has, and the composition may really crystallise or unmix.", "cell": "Number 1 of 6. One cell's values scatter about the glass's.", "atoms_in_the_cell": {"C": 90, "H": 30}, "structure": {"method": "A learned potential's quench, last relaxed in r²SCAN+rVV10 by our DFT code.", "cubic_cell_side_angstrom": 10.07, "positions_angstrom": {"C": [[9.86, 8.24, 0.88], [2.88, 8.68, 2.51], [0.44, 1.13, 5.24], [6.33, 3.22, 4.68], [7.97, 4.54, 5.75], [3.27, 4.32, 9.74], [6.53, 3.03, 2.23], [8.85, 6.41, 9.61], [4.33, 6.75, 2.24], [5.35, 1.19, 1.57], [1.6, 9.01, 7.9], [0.14, 7.11, 7.22], [9.51, 2.29, 7.18], [9.69, 7.61, 9.7], [1.87, 6.3, 5.47], [8.38, 5.93, 3.32], [7.35, 4.13, 2.09], [8.38, 8.0, 4.47], [0.96, 9.93, 3.37], [7.69, 4.51, 8.35], [5.91, 6.09, 6.28], [3.92, 0.71, 3.44], [1.27, 7.25, 6.31], [5.25, 8.99, 2.31], [9.22, 7.8, 2.1], [8.09, 2.32, 6.81], [7.46, 1.21, 6.29], [4.01, 1.92, 7.38], [5.22, 2.17, 6.73], [8.51, 5.7, 8.36], [5.48, 7.37, 5.88], [7.57, 8.91, 5.35], [2.08, 8.33, 6.77], [8.66, 6.52, 2.06], [6.51, 2.79, 9.87], [8.49, 6.59, 4.59], [4.07, 7.43, 5.78], [0.59, 7.83, 8.5], [3.4, 8.54, 6.33], [1.26, 5.32, 4.62], [0.84, 9.22, 1.08], [9.11, 6.27, 7.11], [1.96, 2.36, 9.55], [5.48, 9.82, 6.31], [2.9, 0.98, 4.41], [5.89, 3.47, 6.22], [7.41, 4.1, 4.53], [3.95, 5.03, 5.45], [5.29, 7.04, 9.17], [1.81, 0.88, 9.46], [5.44, 7.58, 2.24], [7.78, 4.68, 3.31], [0.98, 3.24, 8.85], [3.21, 3.89, 4.87], [8.42, 5.87, 0.79], [7.25, 9.75, 0.87], [1.57, 0.62, 4.41], [0.38, 3.1, 2.59], [3.0, 2.99, 0.08], [9.78, 2.62, 8.46], [8.15, 0.15, 5.55], [6.03, 1.03, 6.41], [4.33, 5.44, 1.59], [5.71, 8.28, 8.98], [3.32, 6.28, 5.51], [6.26, 8.65, 5.86], [5.19, 4.88, 6.08], [8.61, 5.78, 5.81], [0.51, 2.0, 6.29], [1.6, 3.46, 3.0], [4.12, 9.68, 6.71], [6.16, 2.35, 1.08], [3.84, 5.41, 0.3], [2.27, 0.13, 8.26], [9.33, 0.42, 4.86], [3.89, 6.67, 9.51], [1.23, 0.11, 0.28], [3.05, 7.32, 2.3], [1.56, 9.25, 2.38], [1.95, 4.24, 4.17], [7.68, 4.65, 0.8], [7.41, 3.72, 6.93], [8.99, 8.54, 3.31], [3.45, 0.6, 7.49], [5.87, 2.59, 3.47], [9.53, 9.93, 3.49], [6.04, 9.94, 1.67], [3.97, 9.49, 2.77], [4.96, 1.56, 3.02], [7.26, 3.99, 9.66]], "H": [[3.45, 2.78, 7.74], [0.33, 5.56, 4.16], [7.13, 0.15, 9.96], [2.96, 3.23, 5.7], [9.09, 0.59, 2.79], [5.07, 9.14, 9.15], [9.58, 3.28, 3.19], [5.96, 6.21, 8.99], [3.36, 6.45, 8.58], [6.72, 8.48, 8.63], [6.8, 6.09, 6.86], [8.11, 0.2, 1.31], [3.38, 7.52, 9.98], [2.45, 3.13, 2.43], [2.88, 4.57, 8.76], [7.5, 8.71, 0.74], [3.2, 1.66, 5.19], [9.0, 2.54, 9.21], [1.49, 2.36, 6.58], [6.18, 2.22, 9.01], [3.64, 2.48, 0.78], [6.4, 7.18, 1.96], [4.46, 1.0, 0.95], [0.26, 2.54, 1.67], [2.18, 6.69, 2.13], [1.42, 7.19, 8.86], [0.75, 4.08, 9.52], [4.49, 4.52, 2.14], [3.86, 3.32, 4.22], [1.42, 3.72, 7.96]]}}, "density": {"method": "It's an input.", "g_per_cm3": 1.81}, "pressure": {"method": "The static pressure at that density, in r²SCAN+rVV10 by our DFT code.", "known_error": "It was within 1.5 GPa of VASP's in 19 films. It depends on the quench, and isn't a prediction of a deposited film's stress.", "gpa": -1.1}, "thermal_conductivity": {"method": "Calculated by the harmonic theory of Allen and Feldman, in r²SCAN+rVV10 without spin, by our plane-wave PAW DFT code. That relaxed the cell's atoms again at its volume, to 0.003 eV/Å, and found its force constants by perturbation theory, at 500 eV and the k-point (¼, ¼, ¼). They were interpolated to 4×4×4 wavevectors. The long-ranged forces of the Born charges are left out in this cell, where the filled and empty levels at that k-point, which may be a defect's, lie within 0.5 eV, and the levels there are smeared by 0.05 eV. A mode's diffusivity sums its couplings to the others by the heat flux, and we gave that sum's delta function a Gaussian's standard deviation of 2.5 meV, which is four spacings of the lower half of the modes. The modes have Bose–Einstein statistics, and the structure is frozen at every temperature. Anharmonicity, the long free paths of sound waves, any electrons' heat and a film's interfaces are left out.", "known_error": "It failed its check, and can read far too low. For 17 films of silicon nitride, silicon and carbon at room temperature, it gave a median 0.7 of the measured value, and 0.4 to 1.0 for eight in ten. It told them apart no better than one constant does. Hydrogenated silicon came out at a third of the measured value, and a bulk diamond-like carbon at under a tenth. Three carbon films read 0.8 to 1.5 at room temperature, and 0.4 to 0.9 at 100 K.", "at_300_k_w_per_m_k": 1.27, "along_x_y_and_z_at_300_k_w_per_m_k": [1.23, 1.38, 1.21], "by_temperature_w_per_m_k": {"100 K": 0.36, "150 K": 0.613, "200 K": 0.861, "250 K": 1.08, "300 K": 1.27, "400 K": 1.56, "500 K": 1.75, "600 K": 1.88}}, "run_times": ["r²SCAN+rVV10 relaxation, perturbation theory and Allen–Feldman sums in our DFT code (120 atoms): 507 s on 16 vCPUs (AMD EPYC)."]}